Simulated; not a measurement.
{"formula": "FeCrO3", "space_group": "R-3", "property": "band gap and magnetic moments under pressure", "method": {"name": "r²SCAN+U (U = 2.5 eV on Fe and 1 eV on Cr), from cells of slightly less and more volume with the shape and atoms relaxed, at 0 K", "program": "dft", "known_error": "In our tests of r²SCAN on nine mostly stiff crystals without moments, the gap's dE/d ln V was on average 1.0 eV from the measured one and its dE/dP 7 meV per GPa, though a soft crystal's error per GPa can be many times that, and those tests say nothing of a magnet's slopes."}, "notes": ["The remaining notes are on the crystal's structure and ground state.", "In our tests on oxides, the gap in r²SCAN with a U missed measured ones by 0.5 eV on average, and was about as often too wide as too narrow.", "r²SCAN+U can choose the wrong magnetic order, or give one to a crystal that really has none."], "values": {"gap_slope_with_pressure_meV_per_GPa": -6.1, "gap_slope_with_log_volume_eV": 1.34, "least_direct_gap_slope_with_log_volume_eV": 1.17, "log_moment_slope_with_log_volume": 0.22, "hydrostatic_bulk_modulus_GPa": 221}, "structure": {"cell": {"a": 5.028, "c": 13.621}, "sites": [["Fe", "6c", 0, 0, 0.1408], ["Cr", "6c", 0, 0, 0.3459], ["O", "18f", 0.0064, 0.3076, 0.252]], "relaxed_in": "r²SCAN+U (U = 2.5 eV on Fe and 1 eV on Cr)", "starting_structure": "a calculated one from the Materials Project"}, "ground_state": {"method": "r²SCAN+U", "program": "dft", "energy_above_hull_meV_per_atom": 5, "band_gap_eV": 1.71, "magnetic_order": "ferrimagnetic"}, "notes_on_the_results": {"notes": ["With 2% less and more volume (steps of 0.02 in ln V), and the shape and atoms relaxed, in the same magnetic order, the pressure changes by +4.62 and −4.23 GPa, which is a bulk modulus of 221 GPa. Each 1% of volume changes a by 0.29% and c by 0.41%.", "The r²SCAN+U gap changes by −27 meV when squeezed and by +26 meV when stretched, so dE/d ln V is 1.34 eV and dE/dP is −6.1 meV per GPa.", "The least direct gap changes by −24 meV when squeezed and by +23 meV when stretched, so its dE/d ln V is 1.17 eV and its dE/dP is −5.3 meV per GPa.", "The integral of the spin density's size, which is 1.52 μB per atom, changes by −0.45% when squeezed and by +0.44% when stretched, so d ln m/d ln V is 0.22. The net moment doesn't change."]}, "run_times": {"this_property": ["r²SCAN+U relaxation in a fixed cell, 5 runs (10 atoms, 432 k-points, spin-polarised): from 11 s (2 steps) to 23 s (4 steps) on 16 vCPUs (AMD EPYC), summing to 70 s.", "r²SCAN+U single point with band energies, 3 runs (10 atoms, 432 k-points, spin-polarised): from 7 s (bands at 46 k-points) to 9 s (bands at 47 k-points) on 16 vCPUs (AMD EPYC), summing to 25 s.", "Together these used 25 vCPU-minutes."]}}